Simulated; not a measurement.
{"formula": "TlPuO3(SeO3)", "space_group": "P1", "property": "refractive index and optical absorption", "method": {"name": "r²SCAN by independent particles, moved to HSE06's gap, without excitons, local fields, phonons or spin–orbit coupling", "program": "dft", "known_error": "We have no test on magnets, and in our tests on 54 other crystals with direct gaps over 1.2 eV, it missed the refractive index measured below the gap by 3% on average."}, "notes": ["Spin–orbit coupling, which is left out, splits a partly filled f shell, and may change the gap and this spectrum markedly.", "The onsets share the error of HSE06's gap. We have no test on such magnets, and in our tests on four magnetic dioxides of actinides HSE06 missed the measured gap by 0.3 eV on average.", "Coordinates of k are in the reciprocal axes of the conventional cell.", "The remaining notes are on the crystal's structure and ground state.", "A partly filled 5f shell has several states in r²SCAN, and a calculation can end in one that is up to 0.1 eV per atom above the lowest, with another gap and another ranking of the magnetic orders.", "r²SCAN puts the filled 5f levels of plutonium too high and the empty ones too low, so the real gap may be much wider than r²SCAN's, as it was by 1.5 to 2 eV in our tests of three dioxides.", "With spin–orbit coupling a gap in r²SCAN is usually too narrow, so it needn't be nearer the real one than the gap without.", "r²SCAN can choose the wrong magnetic order, or give one to a crystal that really has none."], "caution": "The crystal's structure or ground state is in some doubt; see the notes after the results.", "values": {"refractive_index_at_long_wavelengths": 2.07, "electronic_permittivity": 4.27, "refractive_index_at_589_nm": 2.23, "refractive_index_at_589_nm_by_polarisation": {"at 39° from a": 1.98, "at 23° from c": 2.16, "at 44° from b": 2.52}, "birefringence_at_long_wavelengths": 0.359, "birefringence_at_589_nm": 0.539, "abbe_number": null, "onset_of_direct_absorption_at_1_per_μm_eV": 2.53, "onset_above_band_gap_eV": 0.04, "onset_of_direct_absorption_at_10_per_μm_eV": 2.69, "direct_absorption_at_589_nm_per_μm": 0, "efficiency_of_an_ideal_solar_cell_0.5_μm_thick_by_direct_absorption_percent": 11.8}, "structure": {"cell": {"a": 5.245, "b": 5.934, "c": 6.335, "alpha": 121.63, "beta": 91.7, "gamma": 90.79}, "sites": [["Tl", "1a", 0, 0, 0], ["Pu", "1a", 0.5337, 0.6411, 0.3176], ["Se", "1a", 0.5436, 0.247, 0.5627], ["O", "1a", 0.3311, 0.3623, 0.0672], ["O", "1a", 0.3193, 0.6943, 0.5502], ["O", "1a", 0.3587, 1.0045, 0.3168], ["O", "1a", 0.7366, 0.3584, 0.4221], ["O", "1a", 0.735, 1.0264, 0.5934], ["O", "1a", 0.7659, 0.5983, 0.102]], "relaxed_in": "r²SCAN", "starting_structure": "a calculated one from the Alexandria database"}, "ground_state": {"method": "r²SCAN", "program": "dft", "energy_above_hull_meV_per_atom": 154, "magnetic_order": "ferromagnetic", "kind_of_order_is_decided_in_this_method": false}, "notes_on_the_results": {"notes": ["Every transition is moved up by 0.84 eV, which makes the least direct gap 2.51 eV, as in HSE06. The band gap in HSE06 is 2.48 eV, and without phonons nothing is absorbed between the two.", "The transition across r²SCAN's least direct gap, at a point near k = (0.31, 0.34, 0.21), is weak: its Kane energy 2|p|²/m is 0.09 eV, as a mean over polarisations. No transition at that point up to 3.0 eV higher has a mean Kane energy of 1 eV.", "Some polarisation reaches 1 per μm at 2.51 eV, and at 2.63 eV all of them do, a spread of 0.13 eV. The first polarisation lies at 54° from b and the last at 32° from a, 85° apart.", "Up to 10 eV, the mean ε₂, smoothed by 0.1 eV, has peaks of 2.4 at 3.2 eV, 1.9 at 5.2 eV, 4.9 at 6.7 eV and 3.5 at 9.8 eV.", "The mean index rises by 0.3573 from 656 to 486 nm, for an Abbe number of 3.5, which doesn't count, since the crystal absorbs at or near those wavelengths.", "Sunlight (AM1.5G) offers 6.4 mA/cm² above the band gap of 2.48 eV, of which a film 500 nm thick on a mirror, with no reflection at its front, absorbs 5.9. With only the radiative loss of a perfect absorber with that gap, a film's efficiency would be 11.8%.", "In a magnet one shift for all transitions is crude, and those within an ion's own shell, which colour many such crystals, are missing. Local fields, which are strong in a molecule or a molecular ion, would lower the index most along its bonds, and can halve the birefringence. With Tl and Pu, spin–orbit coupling could lower the edge by anything from almost nothing to about 1.2 eV, and no value from this spectrum is corrected for that. If p, d or f levels of Tl and Pu form a band edge, spin–orbit coupling mixes them, which can brighten a weak or forbidden transition, though not one that parity forbids, and can shrink the spread between polarisations. r²SCAN misplaces the f levels of Pu, so the transitions from or to them are unreliable.", "The remaining notes are on the crystal's structure and ground state.", "The ground state's moments on plutonium are the spins alone, without the orbital moments that spin–orbit coupling brings. The real moments on plutonium, and their order, may be quite different, or they may vanish.", "The magnetic order is undecided, since the lowest states are too close to rank with confidence.", "The gap depends on the order: in r²SCAN and on the same k-points, another state, with opposed spins and no net moment, has a gap that is 0.05 eV wider."]}, "run_times": {"this_property": ["HSE06 single point with band energies (9 atoms, 48 k-points, bands at 7 k-points, spin-polarised): 5.7 min on 16 vCPUs (Intel Xeon).", "PBEsol+U single point, 2 runs (9 atoms, 3×3×3 k-mesh, spin-polarised): 37 to 43 s each on 4 vCPUs (Intel Xeon).", "PBEsol+U search for the lowest filling of the orbitals (9 atoms, 3×3×3 k-mesh, spin-polarised, light settings): 62 s on 4 vCPUs (Intel Xeon).", "HSE06 single point (9 atoms, 48 k-points, spin-polarised): 3.6 min on 16 vCPUs (Intel Xeon).", "r²SCAN single point with independent-particle optics, 2 runs (9 atoms, 294 k-points, spin-polarised): 90 s (1 k-point for the optics, 27 empty bands) and 6.8 min (46 empty bands, k·p interpolation between the k-points) on 16 vCPUs (Intel Xeon).", "Together these used 4.9 vCPU-hours."]}}